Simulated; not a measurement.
{"series": "Loss of allyl from M(allyl)Cl3 as a radical, in the gas", "what_changes": "the central atom, M", "about": "These values are gathered from the members' own records, and the series may have further members that aren't given here. A pair of members is compared in the methods that have both. The methods disagree on it if two put it in opposite orders, each by more than any stated margin, and it's otherwise too close to tell if one is within that margin. Signs are counted likewise. A percentage is null where the mean size is within the margin. Agreement between methods doesn't show that they're right.", "quantities": [{"quantity": "the reaction's enthalpy at 298 K, in kJ/mol", "methods_and_checks": [{"for": ["Ti(allyl)Cl3", "Zr(allyl)Cl3"], "about": "Single points, in Gaussian bases, on PBE0-D3(BJ) structures, with shared vibrational and spin–orbit terms. CCSD(T) is in a triple-zeta basis, with MP2's correction to quadruple zeta. A member may never have been made. The check that follows covers only the members that are marked as within it. On 30 measured transition metals' bond enthalpies (nearly all to F, Cl or methyl, and none of them to Zr or Hf), ωB97M-V is off by a mean of 18 kJ/mol (4.8%), and passes the marks that were set beforehand."}, {"for": ["Si(allyl)Cl3", "Ge(allyl)Cl3", "Sn(allyl)Cl3"], "about": "Single points, in Gaussian bases, on PBE0-D3(BJ) structures, with shared vibrational and spin–orbit terms. CCSD(T) is in a triple-zeta basis, with MP2's correction to quadruple zeta. A member may never have been made. The check that follows covers only the members that are marked as within it. On 36 measured main-group bond enthalpies (nearly all to H, halogens or alkyls, and none of them to Ga or In), ωB97M-V is off by a mean of 10 kJ/mol (3.1%), and passes the marks that were set beforehand."}], "members": [{"member": "Ti(allyl)Cl3", "note": "ωB97M-V's reaction energy is 31 kJ/mol below CCSD(T)'s 199 (both electronic), so the main value is unsure. The DFT code warned of allyl in CCSD(T) (reference not lowest), so that method's value is less sure.", "ωB97M-V": 158.4, "PBE0-D3(BJ)": 166.5, "r²SCAN-D4": 179.1, "ωB97M(2)": 187.5, "CCSD(T)": 189.4}, {"member": "Zr(allyl)Cl3", "note": "The DFT code warned of allyl in CCSD(T) (reference not lowest), so that method's value is less sure.", "ωB97M-V": 265.4, "PBE0-D3(BJ)": 260.5, "r²SCAN-D4": 250.6, "ωB97M(2)": 270.2, "CCSD(T)": 266.9}, {"member": "Si(allyl)Cl3", "note": "The DFT code warned of allyl in CCSD(T) (reference not lowest), so that method's value is less sure.", "ωB97M-V": 328.2, "PBE0-D3(BJ)": 304.0, "r²SCAN-D4": 282.4, "ωB97M(2)": 331.8, "CCSD(T)": 324.5}, {"member": "Ge(allyl)Cl3", "note": "The DFT code warned of allyl in CCSD(T) (reference not lowest), so that method's value is less sure.", "ωB97M-V": 258.5, "PBE0-D3(BJ)": 247.4, "r²SCAN-D4": 226.3, "ωB97M(2)": 272.8, "CCSD(T)": 272.1}, {"member": "Sn(allyl)Cl3", "note": "The DFT code warned of allyl in CCSD(T) (reference not lowest), so that method's value is less sure.", "ωB97M-V": 216.5, "PBE0-D3(BJ)": 204.7, "r²SCAN-D4": 184.0, "ωB97M(2)": 227.2, "CCSD(T)": 224.9}], "agreement": {"margin": 4.0, "all methods": {"on_each_member's_sign": {"agree": 5, "disagree": 0}, "on_each_pair's_order": {"agree": 9, "disagree": 1}}, "PBE0-D3(BJ) against ωB97M-V": {"on_each_member's_sign": {"agree": 5, "disagree": 0}, "on_each_pair's_order": {"agree": 10, "disagree": 0}, "mean_difference": -8.78, "mean_absolute_difference_as_percent_of_the_mean_size": 4.9, "mean_absolute_difference_in_changes_between_members_as_percent_of_their_mean_size": 18.4}, "r²SCAN-D4 against ωB97M-V": {"on_each_member's_sign": {"agree": 5, "disagree": 0}, "on_each_pair's_order": {"agree": 10, "disagree": 0}, "mean_difference": -20.9, "mean_absolute_difference_as_percent_of_the_mean_size": 11.9, "mean_absolute_difference_in_changes_between_members_as_percent_of_their_mean_size": 38.8}, "ωB97M(2) against ωB97M-V": {"on_each_member's_sign": {"agree": 5, "disagree": 0}, "on_each_pair's_order": {"agree": 9, "disagree": 0, "too_close_to_tell": 1}, "mean_difference": 12.5, "mean_absolute_difference_as_percent_of_the_mean_size": 5.1, "mean_absolute_difference_in_changes_between_members_as_percent_of_their_mean_size": 15.6}, "CCSD(T) against ωB97M-V": {"on_each_member's_sign": {"agree": 5, "disagree": 0}, "on_each_pair's_order": {"agree": 9, "disagree": 1}, "mean_difference": 10.2, "mean_absolute_difference_as_percent_of_the_mean_size": 4.7, "mean_absolute_difference_in_changes_between_members_as_percent_of_their_mean_size": 21.0}}}]}